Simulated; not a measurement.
{"series": "O K edges: oxygen vacancies in amorphous InGaZnO₄ (cooled at 270 K/ps)", "what_changes": "the site", "about": "These values are gathered from the members' own records, and the series may have further members that aren't given here. A pair of members is compared in the methods that have both. The methods disagree on it if two put it in opposite orders, each by more than any stated margin, and it's otherwise too close to tell if one is within that margin. Signs are counted likewise. A percentage is null where the mean size is within the margin. Agreement between methods doesn't show that they're right.", "quantities": [{"quantity": "the edge of the most changed O within 4 Å at charge +2, in eV", "methods_and_checks": ["Plane-wave PAW DFT in VASP 6.6.1, with the potentials In_d, Ga_d_GW, Zn, O and H, at 450 eV, in a periodic amorphous cell of about 72 metal atoms, made self-consistent at the one k-point (¼, ¼, ¼). Each run begins with a rough one in PBEsol, which in a charged cell gives a BRMIX warning, as it starts from neutral atoms. Every run is a single point at a structure that r²SCAN relaxed in our DFT code, in a cell that a learned potential had quenched. A defect's structure is a minimum from a search about one site. It needn't be the lowest there, nor its charge the stable one. Its O are matched to the perfect film's by the least movement, which also names any vacant site, and a distance from the defect is from the nearest of that site and its H. The O K edge is the absorption of X-rays by one O's 1s electron, in the dipole approximation, as the mean of three polarisations. The cell is made self-consistent, without spin, with a whole 1s electron or half of one taken from that O and from the cell, in the meta-GGA r²SCAN or LAK. With that density held, the empty levels are found at four special k-points. A line's energy is its level, plus the cost in total energy of the whole hole in the same functional, plus one constant for each method, which puts crystalline ZnO's highest peak at 537.6 eV, the median of seven published spectra, which span 1.1 eV. Lines are Gaussians, 1 eV wide at half height, and there are no vibrations or excitations of a second electron. Everything is for 528 to 548 eV. The edge is where the cross-section first reaches 0.25 Mb, the mean energy is weighted by it, and a peak is a maximum that stands out by 3% of the highest. An initial-state shift is the depth of r²SCAN's 1s level with no hole, less the mean in the perfect cell. For that, the levels of the half of the atoms that lie furthest from the defect are aligned with the perfect cell's. The O is the hydroxyl's, or at a vacancy the one within 4 Å whose level the vacancy changes most, up or down. It's compared with the O at the same site of the perfect film. A film's spectrum would be the mean over all its O. The initial-state shifts aren't corrected for the charged defect's periodic images or background. In, Ga and Zn count as bonded to O within 2.65, 2.35 and 2.5 Å, and to H within 2.45, 2.2 and 2.25, and H to O within 1.3. At three sites in r²SCAN with a whole hole, a 3×3×3 mesh in place of the four k-points changed the cross-section by 1% on average, and moved the edge and peaks by at most 0.1 eV, though a faint peak can come or go. No larger cell was tried, and no second code has repeated a spectrum. Six measured peaks of crystalline β-Ga₂O₃, In₂O₃ and Mg(OH)₂ were compared with our nearest ones. On the scale that we had fixed beforehand, from the highest peaks of ZnO and MgO, r²SCAN's with a whole hole were 1.0 eV off on average, or 30% of the peaks' spacing, which misses our bar of 15%. That matched different peaks of MgO, so after seeing the spectra we set the scale here on ZnO alone. On it the miss is 0.5 eV (15%) with a whole hole in either functional, which is no fresh test. Half a hole does as well on the oxides, but gives no separate first peak in the hydroxide. The heights weren't checked, and we found no measured spectrum of a film like these or of a defect."], "members": [{"member": "cell 1, site 118, O 159 (Ga2Zn)", "r²SCAN, half a hole": 532.54}, {"note": "Its form leaves a lasting rearrangement of the film.", "r²SCAN, whole hole": 531.78, "LAK, whole hole": 531.68}, {"member": "cell 1, site 158, O 84 (InGaZn2)", "note": "Its form leaves a lasting rearrangement of the film.", "LAK, whole hole": 532.37}, {"member": "cell 1, site 88, O 159 (Ga2Zn)", "r²SCAN, whole hole": 532.37, "LAK, whole hole": 532.3}, {"note": "Its form relaxes to another structure in HSE06.", "r²SCAN, whole hole": 532.7, "r²SCAN, half a hole": 532.64, "LAK, whole hole": 532.65}, {"r²SCAN, whole hole": 531.86, "r²SCAN, half a hole": 531.69, "LAK, whole hole": 531.78}, {"r²SCAN, whole hole": 531.29, "r²SCAN, half a hole": 531.25, "LAK, whole hole": 531.19}, {"note": "Its form leaves a lasting rearrangement of the film. Its form lies over another that a wider search found at its site.", "LAK, whole hole": 532.29}, {"note": "Its form leaves a lasting rearrangement of the film.", "r²SCAN, whole hole": 531.61, "r²SCAN, half a hole": 531.55, "LAK, whole hole": 531.44}, {"note": "Its form lies over another that a wider search found at its site.", "r²SCAN, whole hole": 530.45, "r²SCAN, half a hole": 530.44, "LAK, whole hole": 530.15}, {"note": "Its form lies over another that a wider search found at its site.", "r²SCAN, whole hole": 532.27, "r²SCAN, half a hole": 532.13, "LAK, whole hole": 532.18}, {"member": "cell 3, site 167, O 150 (InGaZn2)", "note": "Its form relaxes to another structure in HSE06.", "r²SCAN, half a hole": 531.57, "LAK, whole hole": 531.54}, {"member": "cell 3, site 91, O 150 (InZn2)", "r²SCAN, whole hole": 531.05, "r²SCAN, half a hole": 530.97}, {"member": "cell 4, site 79, O 106 (InGa2)", "r²SCAN, whole hole": 531.32, "r²SCAN, half a hole": 531.69, "LAK, whole hole": 531.13}, {"member": "cell 4, site 84, O 89 (InGa2)", "note": "Its form leaves a lasting rearrangement of the film.", "r²SCAN, whole hole": 532.72, "r²SCAN, half a hole": 532.87, "LAK, whole hole": 532.66}, {"member": "cell 5, site 112, O 78 (InGa2)", "note": "Its form leaves a lasting rearrangement of the film.", "r²SCAN, whole hole": 531.96, "r²SCAN, half a hole": 531.72, "LAK, whole hole": 531.83}, {"note": "Its form leaves a lasting rearrangement of the film."}, {"member": "cell 5, site 122, O 88 (InGa2)"}, {"member": "cell 5, site 145, O 127 (InGa2Zn)", "r²SCAN, whole hole": 532.71, "r²SCAN, half a hole": 532.7}, {"r²SCAN, half a hole": 532.55}, {"member": "cell 6, site 118, O 79 (In2Zn2)", "note": "Its form leaves a lasting rearrangement of the film.", "r²SCAN, half a hole": 531.81, "LAK, whole hole": 531.88}, {"note": "Its form leaves a lasting rearrangement of the film.", "r²SCAN, half a hole": 532.27, "LAK, whole hole": 532.32}, {"r²SCAN, whole hole": 530.84, "r²SCAN, half a hole": 530.83, "LAK, whole hole": 530.73}, {"note": "Its form leaves a lasting rearrangement of the film."}, {"member": "cell 7, site 145, O 89 (In2Ga)", "note": "Its form leaves a lasting rearrangement of the film.", "r²SCAN, half a hole": 531.23, "LAK, whole hole": 531.21}, {"note": "Its form leaves a lasting rearrangement of the film.", "r²SCAN, whole hole": 531.66, "LAK, whole hole": 531.53}, {"member": "cell 7, site 73, O 111 (GaZn2)", "note": "Its form leaves a lasting rearrangement of the film. Its form lies over another that a wider search found at its site.", "r²SCAN, half a hole": 531.99, "LAK, whole hole": 531.83}, {"note": "Its form leaves a lasting rearrangement of the film."}, {"member": "cell 8, site 125, O 159 (InGa2)", "r²SCAN, half a hole": 532.53, "LAK, whole hole": 532.27}, {"r²SCAN, whole hole": 531.57, "LAK, whole hole": 531.45}, {"member": "cell 8, site 81, O 127 (In2Ga)", "note": "Its form leaves a lasting rearrangement of the film. Its form relaxes to another structure in HSE06.", "r²SCAN, whole hole": 531.04, "r²SCAN, half a hole": 530.88, "LAK, whole hole": 530.95}]}, {"quantity": "the mean energy of the most changed O within 4 Å at charge +2, in eV", "methods_and_checks": ["Plane-wave PAW DFT in VASP 6.6.1, with the potentials In_d, Ga_d_GW, Zn, O and H, at 450 eV, in a periodic amorphous cell of about 72 metal atoms, made self-consistent at the one k-point (¼, ¼, ¼). Each run begins with a rough one in PBEsol, which in a charged cell gives a BRMIX warning, as it starts from neutral atoms. Every run is a single point at a structure that r²SCAN relaxed in our DFT code, in a cell that a learned potential had quenched. A defect's structure is a minimum from a search about one site. It needn't be the lowest there, nor its charge the stable one. Its O are matched to the perfect film's by the least movement, which also names any vacant site, and a distance from the defect is from the nearest of that site and its H. The O K edge is the absorption of X-rays by one O's 1s electron, in the dipole approximation, as the mean of three polarisations. The cell is made self-consistent, without spin, with a whole 1s electron or half of one taken from that O and from the cell, in the meta-GGA r²SCAN or LAK. With that density held, the empty levels are found at four special k-points. A line's energy is its level, plus the cost in total energy of the whole hole in the same functional, plus one constant for each method, which puts crystalline ZnO's highest peak at 537.6 eV, the median of seven published spectra, which span 1.1 eV. Lines are Gaussians, 1 eV wide at half height, and there are no vibrations or excitations of a second electron. Everything is for 528 to 548 eV. The edge is where the cross-section first reaches 0.25 Mb, the mean energy is weighted by it, and a peak is a maximum that stands out by 3% of the highest. An initial-state shift is the depth of r²SCAN's 1s level with no hole, less the mean in the perfect cell. For that, the levels of the half of the atoms that lie furthest from the defect are aligned with the perfect cell's. The O is the hydroxyl's, or at a vacancy the one within 4 Å whose level the vacancy changes most, up or down. It's compared with the O at the same site of the perfect film. A film's spectrum would be the mean over all its O. The initial-state shifts aren't corrected for the charged defect's periodic images or background. In, Ga and Zn count as bonded to O within 2.65, 2.35 and 2.5 Å, and to H within 2.45, 2.2 and 2.25, and H to O within 1.3. At three sites in r²SCAN with a whole hole, a 3×3×3 mesh in place of the four k-points changed the cross-section by 1% on average, and moved the edge and peaks by at most 0.1 eV, though a faint peak can come or go. No larger cell was tried, and no second code has repeated a spectrum. Six measured peaks of crystalline β-Ga₂O₃, In₂O₃ and Mg(OH)₂ were compared with our nearest ones. On the scale that we had fixed beforehand, from the highest peaks of ZnO and MgO, r²SCAN's with a whole hole were 1.0 eV off on average, or 30% of the peaks' spacing, which misses our bar of 15%. That matched different peaks of MgO, so after seeing the spectra we set the scale here on ZnO alone. On it the miss is 0.5 eV (15%) with a whole hole in either functional, which is no fresh test. Half a hole does as well on the oxides, but gives no separate first peak in the hydroxide. The heights weren't checked, and we found no measured spectrum of a film like these or of a defect."], "members": [{"member": "cell 1, site 118, O 159 (Ga2Zn)", "r²SCAN, whole hole": 538.84, "r²SCAN, half a hole": 539.22, "LAK, whole hole": 538.79}, {"note": "Its form leaves a lasting rearrangement of the film.", "r²SCAN, whole hole": 538.87, "LAK, whole hole": 538.8}, {"member": "cell 1, site 158, O 84 (InGaZn2)", "note": "Its form leaves a lasting rearrangement of the film.", "r²SCAN, whole hole": 538.1, "r²SCAN, half a hole": 538.43, "LAK, whole hole": 538.05}, {"member": "cell 1, site 88, O 159 (Ga2Zn)", "r²SCAN, half a hole": 538.84}, {"note": "Its form relaxes to another structure in HSE06.", "r²SCAN, whole hole": 538.28, "LAK, whole hole": 538.22}, {"r²SCAN, half a hole": 538.67, "LAK, whole hole": 538.46}, {"r²SCAN, whole hole": 538.79, "r²SCAN, half a hole": 539.05, "LAK, whole hole": 538.76}, {"note": "Its form leaves a lasting rearrangement of the film. Its form lies over another that a wider search found at its site.", "r²SCAN, half a hole": 538.96}, {"note": "Its form leaves a lasting rearrangement of the film.", "r²SCAN, whole hole": 538.67, "r²SCAN, half a hole": 538.87}, {"note": "Its form lies over another that a wider search found at its site.", "r²SCAN, half a hole": 538.66, "LAK, whole hole": 538.43}, {"note": "Its form lies over another that a wider search found at its site.", "r²SCAN, whole hole": 538.05, "r²SCAN, half a hole": 538.27, "LAK, whole hole": 537.99}, {"member": "cell 3, site 167, O 150 (InGaZn2)", "note": "Its form relaxes to another structure in HSE06.", "r²SCAN, whole hole": 538.3, "r²SCAN, half a hole": 538.5, "LAK, whole hole": 538.25}, {"member": "cell 3, site 91, O 150 (InZn2)", "r²SCAN, whole hole": 538.46, "r²SCAN, half a hole": 538.67, "LAK, whole hole": 538.37}, {"member": "cell 4, site 79, O 106 (InGa2)", "r²SCAN, whole hole": 538.34, "r²SCAN, half a hole": 538.66, "LAK, whole hole": 538.29}, {"member": "cell 4, site 84, O 89 (InGa2)", "note": "Its form leaves a lasting rearrangement of the film.", "r²SCAN, whole hole": 538.87, "r²SCAN, half a hole": 539.33, "LAK, whole hole": 538.8}, {"member": "cell 5, site 112, O 78 (InGa2)", "note": "Its form leaves a lasting rearrangement of the film.", "r²SCAN, half a hole": 538.85, "LAK, whole hole": 538.6}, {"note": "Its form leaves a lasting rearrangement of the film."}, {"member": "cell 5, site 122, O 88 (InGa2)", "r²SCAN, whole hole": 538.31, "r²SCAN, half a hole": 538.67, "LAK, whole hole": 538.27}, {"member": "cell 5, site 145, O 127 (InGa2Zn)", "r²SCAN, whole hole": 538.77, "r²SCAN, half a hole": 539.09}, {"r²SCAN, whole hole": 538.22, "r²SCAN, half a hole": 538.54, "LAK, whole hole": 538.16}, {"member": "cell 6, site 118, O 79 (In2Zn2)", "note": "Its form leaves a lasting rearrangement of the film.", "r²SCAN, whole hole": 538.37, "r²SCAN, half a hole": 538.57, "LAK, whole hole": 538.33}, {"note": "Its form leaves a lasting rearrangement of the film.", "r²SCAN, whole hole": 538.35, "r²SCAN, half a hole": 538.74, "LAK, whole hole": 538.3}, {"r²SCAN, whole hole": 538.43, "r²SCAN, half a hole": 538.5, "LAK, whole hole": 538.35}, {"note": "Its form leaves a lasting rearrangement of the film.", "r²SCAN, half a hole": 538.78}, {"member": "cell 7, site 145, O 89 (In2Ga)", "note": "Its form leaves a lasting rearrangement of the film.", "r²SCAN, whole hole": 538.54, "r²SCAN, half a hole": 538.6, "LAK, whole hole": 538.46}, {"note": "Its form leaves a lasting rearrangement of the film.", "r²SCAN, whole hole": 538.37, "r²SCAN, half a hole": 538.6, "LAK, whole hole": 538.3}, {"member": "cell 7, site 73, O 111 (GaZn2)", "note": "Its form leaves a lasting rearrangement of the film. Its form lies over another that a wider search found at its site.", "r²SCAN, whole hole": 538.58, "r²SCAN, half a hole": 538.97, "LAK, whole hole": 538.51}, {"note": "Its form leaves a lasting rearrangement of the film."}, {"member": "cell 8, site 125, O 159 (InGa2)", "r²SCAN, whole hole": 538.57, "r²SCAN, half a hole": 538.86}, {"r²SCAN, whole hole": 538.18, "r²SCAN, half a hole": 538.4, "LAK, whole hole": 538.15}, {"member": "cell 8, site 81, O 127 (In2Ga)", "note": "Its form leaves a lasting rearrangement of the film. Its form relaxes to another structure in HSE06.", "r²SCAN, whole hole": 538.28, "r²SCAN, half a hole": 538.37, "LAK, whole hole": 538.23}]}, {"quantity": "the change from the perfect film in the edge of the most changed O within 4 Å at charge +2, in eV", "methods_and_checks": ["Plane-wave PAW DFT in VASP 6.6.1, with the potentials In_d, Ga_d_GW, Zn, O and H, at 450 eV, in a periodic amorphous cell of about 72 metal atoms, made self-consistent at the one k-point (¼, ¼, ¼). Each run begins with a rough one in PBEsol, which in a charged cell gives a BRMIX warning, as it starts from neutral atoms. Every run is a single point at a structure that r²SCAN relaxed in our DFT code, in a cell that a learned potential had quenched. A defect's structure is a minimum from a search about one site. It needn't be the lowest there, nor its charge the stable one. Its O are matched to the perfect film's by the least movement, which also names any vacant site, and a distance from the defect is from the nearest of that site and its H. The O K edge is the absorption of X-rays by one O's 1s electron, in the dipole approximation, as the mean of three polarisations. The cell is made self-consistent, without spin, with a whole 1s electron or half of one taken from that O and from the cell, in the meta-GGA r²SCAN or LAK. With that density held, the empty levels are found at four special k-points. A line's energy is its level, plus the cost in total energy of the whole hole in the same functional, plus one constant for each method, which puts crystalline ZnO's highest peak at 537.6 eV, the median of seven published spectra, which span 1.1 eV. Lines are Gaussians, 1 eV wide at half height, and there are no vibrations or excitations of a second electron. Everything is for 528 to 548 eV. The edge is where the cross-section first reaches 0.25 Mb, the mean energy is weighted by it, and a peak is a maximum that stands out by 3% of the highest. An initial-state shift is the depth of r²SCAN's 1s level with no hole, less the mean in the perfect cell. For that, the levels of the half of the atoms that lie furthest from the defect are aligned with the perfect cell's. The O is the hydroxyl's, or at a vacancy the one within 4 Å whose level the vacancy changes most, up or down. It's compared with the O at the same site of the perfect film. A film's spectrum would be the mean over all its O. The initial-state shifts aren't corrected for the charged defect's periodic images or background. In, Ga and Zn count as bonded to O within 2.65, 2.35 and 2.5 Å, and to H within 2.45, 2.2 and 2.25, and H to O within 1.3. At three sites in r²SCAN with a whole hole, a 3×3×3 mesh in place of the four k-points changed the cross-section by 1% on average, and moved the edge and peaks by at most 0.1 eV, though a faint peak can come or go. No larger cell was tried, and no second code has repeated a spectrum. Six measured peaks of crystalline β-Ga₂O₃, In₂O₃ and Mg(OH)₂ were compared with our nearest ones. On the scale that we had fixed beforehand, from the highest peaks of ZnO and MgO, r²SCAN's with a whole hole were 1.0 eV off on average, or 30% of the peaks' spacing, which misses our bar of 15%. That matched different peaks of MgO, so after seeing the spectra we set the scale here on ZnO alone. On it the miss is 0.5 eV (15%) with a whole hole in either functional, which is no fresh test. Half a hole does as well on the oxides, but gives no separate first peak in the hydroxide. The heights weren't checked, and we found no measured spectrum of a film like these or of a defect."], "members": [{"member": "cell 1, site 118, O 159 (Ga2Zn)", "r²SCAN, half a hole": -0.03, "LAK, whole hole": 0.17}, {"note": "Its form leaves a lasting rearrangement of the film.", "r²SCAN, whole hole": -0.44, "r²SCAN, half a hole": -0.44, "LAK, whole hole": -0.48}, {"member": "cell 1, site 158, O 84 (InGaZn2)", "note": "Its form leaves a lasting rearrangement of the film.", "r²SCAN, whole hole": 0.03, "r²SCAN, half a hole": -0.09, "LAK, whole hole": 0.0}, {"member": "cell 1, site 88, O 159 (Ga2Zn)", "r²SCAN, whole hole": 0.04, "r²SCAN, half a hole": -0.34, "LAK, whole hole": 0.02}, {"note": "Its form relaxes to another structure in HSE06.", "r²SCAN, whole hole": 0.3, "r²SCAN, half a hole": 0.08, "LAK, whole hole": 0.29}, {"r²SCAN, whole hole": 0.54, "r²SCAN, half a hole": 0.54, "LAK, whole hole": 0.5}, {"r²SCAN, whole hole": -1.4, "r²SCAN, half a hole": -1.53, "LAK, whole hole": -1.46}, {"note": "Its form leaves a lasting rearrangement of the film. Its form lies over another that a wider search found at its site.", "r²SCAN, whole hole": -0.13, "r²SCAN, half a hole": -0.38, "LAK, whole hole": -0.11}, {"note": "Its form leaves a lasting rearrangement of the film.", "r²SCAN, whole hole": 0.33, "r²SCAN, half a hole": 0.48, "LAK, whole hole": 0.24}, {"note": "Its form lies over another that a wider search found at its site.", "r²SCAN, whole hole": -0.85, "r²SCAN, half a hole": -0.75, "LAK, whole hole": -1.06}, {"note": "Its form lies over another that a wider search found at its site.", "r²SCAN, whole hole": 0.13, "r²SCAN, half a hole": 0.14, "LAK, whole hole": 0.09}, {"r²SCAN, whole hole": -0.07, "r²SCAN, half a hole": -0.06}, {"member": "cell 3, site 167, O 150 (InGaZn2)", "note": "Its form relaxes to another structure in HSE06.", "r²SCAN, whole hole": -0.61, "r²SCAN, half a hole": -0.61, "LAK, whole hole": -0.66}, {"member": "cell 3, site 91, O 150 (InZn2)", "r²SCAN, half a hole": -0.41}, {"r²SCAN, whole hole": 0.7}, {"r²SCAN, whole hole": -1.16, "r²SCAN, half a hole": -0.98, "LAK, whole hole": -1.26}, {"member": "cell 4, site 79, O 106 (InGa2)", "r²SCAN, whole hole": -1.18, "r²SCAN, half a hole": -0.85, "LAK, whole hole": -1.3}, {"member": "cell 4, site 84, O 89 (InGa2)", "note": "Its form leaves a lasting rearrangement of the film.", "r²SCAN, whole hole": -0.1, "r²SCAN, half a hole": -0.15, "LAK, whole hole": -0.08}, {"member": "cell 5, site 112, O 78 (InGa2)", "note": "Its form leaves a lasting rearrangement of the film.", "r²SCAN, whole hole": -0.07, "r²SCAN, half a hole": -0.09, "LAK, whole hole": -0.13}, {"note": "Its form leaves a lasting rearrangement of the film.", "r²SCAN, half a hole": -0.3, "LAK, whole hole": -0.3}, {"member": "cell 5, site 122, O 88 (InGa2)", "r²SCAN, whole hole": 0.1, "r²SCAN, half a hole": 0.02}, {"member": "cell 5, site 145, O 127 (InGa2Zn)", "r²SCAN, whole hole": 0.4, "LAK, whole hole": 0.36}, {"r²SCAN, whole hole": 0.33, "r²SCAN, half a hole": 0.38, "LAK, whole hole": 0.29}, {"member": "cell 6, site 118, O 79 (In2Zn2)", "note": "Its form leaves a lasting rearrangement of the film.", "r²SCAN, whole hole": 0.4, "r²SCAN, half a hole": 0.38, "LAK, whole hole": 0.3}, {"note": "Its form leaves a lasting rearrangement of the film.", "r²SCAN, whole hole": 0.1, "r²SCAN, half a hole": 0.03, "LAK, whole hole": 0.07}, {"r²SCAN, whole hole": -0.09, "r²SCAN, half a hole": -0.02, "LAK, whole hole": -0.14}, {"note": "Its form leaves a lasting rearrangement of the film.", "r²SCAN, whole hole": 0.39, "r²SCAN, half a hole": 0.32, "LAK, whole hole": 0.36}, {"member": "cell 7, site 145, O 89 (In2Ga)", "note": "Its form leaves a lasting rearrangement of the film.", "r²SCAN, whole hole": -0.56, "r²SCAN, half a hole": -0.51, "LAK, whole hole": -0.6}, {"note": "Its form leaves a lasting rearrangement of the film.", "r²SCAN, whole hole": 0.39, "r²SCAN, half a hole": 0.44, "LAK, whole hole": 0.32}, {"member": "cell 7, site 73, O 111 (GaZn2)", "note": "Its form leaves a lasting rearrangement of the film. Its form lies over another that a wider search found at its site.", "r²SCAN, whole hole": -0.06, "r²SCAN, half a hole": -0.1, "LAK, whole hole": -0.1}, {"note": "Its form leaves a lasting rearrangement of the film.", "r²SCAN, whole hole": -0.03, "r²SCAN, half a hole": -0.04, "LAK, whole hole": -0.17}, {"member": "cell 8, site 125, O 159 (InGa2)", "r²SCAN, whole hole": 0.19, "r²SCAN, half a hole": 0.2}, {"r²SCAN, whole hole": 0.35, "r²SCAN, half a hole": 0.38, "LAK, whole hole": 0.3}, {"member": "cell 8, site 81, O 127 (In2Ga)", "note": "Its form leaves a lasting rearrangement of the film. Its form relaxes to another structure in HSE06.", "r²SCAN, whole hole": -0.69, "r²SCAN, half a hole": -0.8}]}, {"quantity": "the change from the perfect film in the mean energy of the most changed O within 4 Å at charge +2, in eV", "methods_and_checks": ["Plane-wave PAW DFT in VASP 6.6.1, with the potentials In_d, Ga_d_GW, Zn, O and H, at 450 eV, in a periodic amorphous cell of about 72 metal atoms, made self-consistent at the one k-point (¼, ¼, ¼). Each run begins with a rough one in PBEsol, which in a charged cell gives a BRMIX warning, as it starts from neutral atoms. Every run is a single point at a structure that r²SCAN relaxed in our DFT code, in a cell that a learned potential had quenched. A defect's structure is a minimum from a search about one site. It needn't be the lowest there, nor its charge the stable one. Its O are matched to the perfect film's by the least movement, which also names any vacant site, and a distance from the defect is from the nearest of that site and its H. The O K edge is the absorption of X-rays by one O's 1s electron, in the dipole approximation, as the mean of three polarisations. The cell is made self-consistent, without spin, with a whole 1s electron or half of one taken from that O and from the cell, in the meta-GGA r²SCAN or LAK. With that density held, the empty levels are found at four special k-points. A line's energy is its level, plus the cost in total energy of the whole hole in the same functional, plus one constant for each method, which puts crystalline ZnO's highest peak at 537.6 eV, the median of seven published spectra, which span 1.1 eV. Lines are Gaussians, 1 eV wide at half height, and there are no vibrations or excitations of a second electron. Everything is for 528 to 548 eV. The edge is where the cross-section first reaches 0.25 Mb, the mean energy is weighted by it, and a peak is a maximum that stands out by 3% of the highest. An initial-state shift is the depth of r²SCAN's 1s level with no hole, less the mean in the perfect cell. For that, the levels of the half of the atoms that lie furthest from the defect are aligned with the perfect cell's. The O is the hydroxyl's, or at a vacancy the one within 4 Å whose level the vacancy changes most, up or down. It's compared with the O at the same site of the perfect film. A film's spectrum would be the mean over all its O. The initial-state shifts aren't corrected for the charged defect's periodic images or background. In, Ga and Zn count as bonded to O within 2.65, 2.35 and 2.5 Å, and to H within 2.45, 2.2 and 2.25, and H to O within 1.3. At three sites in r²SCAN with a whole hole, a 3×3×3 mesh in place of the four k-points changed the cross-section by 1% on average, and moved the edge and peaks by at most 0.1 eV, though a faint peak can come or go. No larger cell was tried, and no second code has repeated a spectrum. Six measured peaks of crystalline β-Ga₂O₃, In₂O₃ and Mg(OH)₂ were compared with our nearest ones. On the scale that we had fixed beforehand, from the highest peaks of ZnO and MgO, r²SCAN's with a whole hole were 1.0 eV off on average, or 30% of the peaks' spacing, which misses our bar of 15%. That matched different peaks of MgO, so after seeing the spectra we set the scale here on ZnO alone. On it the miss is 0.5 eV (15%) with a whole hole in either functional, which is no fresh test. Half a hole does as well on the oxides, but gives no separate first peak in the hydroxide. The heights weren't checked, and we found no measured spectrum of a film like these or of a defect."], "members": [{"member": "cell 1, site 118, O 159 (Ga2Zn)", "r²SCAN, whole hole": 0.2, "r²SCAN, half a hole": 0.33, "LAK, whole hole": 0.16}, {"note": "Its form leaves a lasting rearrangement of the film.", "r²SCAN, whole hole": 0.26, "r²SCAN, half a hole": 0.13, "LAK, whole hole": 0.24}, {"member": "cell 1, site 158, O 84 (InGaZn2)", "note": "Its form leaves a lasting rearrangement of the film.", "r²SCAN, whole hole": -0.35, "r²SCAN, half a hole": -0.39, "LAK, whole hole": -0.35}, {"member": "cell 1, site 88, O 159 (Ga2Zn)", "r²SCAN, whole hole": -0.05, "r²SCAN, half a hole": -0.04, "LAK, whole hole": -0.08}, {"note": "Its form relaxes to another structure in HSE06.", "r²SCAN, whole hole": -0.14, "r²SCAN, half a hole": -0.15, "LAK, whole hole": -0.16}, {"r²SCAN, whole hole": 0.03, "r²SCAN, half a hole": 0.04, "LAK, whole hole": -0.03}, {"r²SCAN, half a hole": 0.04}, {"note": "Its form leaves a lasting rearrangement of the film. Its form lies over another that a wider search found at its site.", "r²SCAN, whole hole": 0.14, "r²SCAN, half a hole": 0.02, "LAK, whole hole": 0.14}, {"note": "Its form leaves a lasting rearrangement of the film.", "r²SCAN, whole hole": 0.6, "r²SCAN, half a hole": 0.67, "LAK, whole hole": 0.56}, {"note": "Its form lies over another that a wider search found at its site.", "r²SCAN, whole hole": -0.05, "r²SCAN, half a hole": -0.19, "LAK, whole hole": -0.05}, {"note": "Its form lies over another that a wider search found at its site.", "r²SCAN, whole hole": -0.4, "r²SCAN, half a hole": -0.45, "LAK, whole hole": -0.44}, {"r²SCAN, whole hole": 0.07, "r²SCAN, half a hole": 0.0, "LAK, whole hole": 0.04}, {"member": "cell 3, site 167, O 150 (InGaZn2)", "note": "Its form relaxes to another structure in HSE06.", "r²SCAN, whole hole": -0.48, "LAK, whole hole": -0.49}, {"member": "cell 3, site 91, O 150 (InZn2)", "r²SCAN, whole hole": -0.17, "r²SCAN, half a hole": -0.25, "LAK, whole hole": -0.17}, {"r²SCAN, whole hole": 0.32, "r²SCAN, half a hole": 0.37, "LAK, whole hole": 0.31}, {"r²SCAN, half a hole": 0.0, "LAK, whole hole": 0.11}, {"member": "cell 4, site 79, O 106 (InGa2)", "r²SCAN, whole hole": -0.16, "LAK, whole hole": -0.15}, {"member": "cell 4, site 84, O 89 (InGa2)", "note": "Its form leaves a lasting rearrangement of the film.", "r²SCAN, whole hole": -0.1, "r²SCAN, half a hole": -0.06, "LAK, whole hole": -0.13}, {"member": "cell 5, site 112, O 78 (InGa2)", "note": "Its form leaves a lasting rearrangement of the film.", "r²SCAN, whole hole": 0.17, "r²SCAN, half a hole": 0.08, "LAK, whole hole": 0.13}, {"note": "Its form leaves a lasting rearrangement of the film."}, {"member": "cell 5, site 122, O 88 (InGa2)", "r²SCAN, whole hole": -0.9, "r²SCAN, half a hole": -0.86, "LAK, whole hole": -0.94}, {"member": "cell 5, site 145, O 127 (InGa2Zn)", "r²SCAN, whole hole": 0.47, "r²SCAN, half a hole": 0.48, "LAK, whole hole": 0.46}, {"r²SCAN, whole hole": -0.18, "r²SCAN, half a hole": -0.14, "LAK, whole hole": -0.19}, {"member": "cell 6, site 118, O 79 (In2Zn2)", "note": "Its form leaves a lasting rearrangement of the film.", "r²SCAN, whole hole": 0.36, "r²SCAN, half a hole": 0.33, "LAK, whole hole": 0.33}, {"note": "Its form leaves a lasting rearrangement of the film."}, {"r²SCAN, whole hole": 0.41, "r²SCAN, half a hole": 0.31, "LAK, whole hole": 0.38}, {"note": "Its form leaves a lasting rearrangement of the film.", "r²SCAN, half a hole": 0.1, "LAK, whole hole": 0.18}, {"member": "cell 7, site 145, O 89 (In2Ga)", "note": "Its form leaves a lasting rearrangement of the film.", "r²SCAN, whole hole": 0.17, "r²SCAN, half a hole": 0.02, "LAK, whole hole": 0.16}, {"note": "Its form leaves a lasting rearrangement of the film.", "r²SCAN, whole hole": -0.11, "r²SCAN, half a hole": -0.1, "LAK, whole hole": -0.13}, {"member": "cell 7, site 73, O 111 (GaZn2)", "note": "Its form leaves a lasting rearrangement of the film. Its form lies over another that a wider search found at its site.", "r²SCAN, whole hole": 0.18, "LAK, whole hole": 0.15}, {"note": "Its form leaves a lasting rearrangement of the film.", "r²SCAN, whole hole": 0.1, "r²SCAN, half a hole": -0.02, "LAK, whole hole": 0.07}, {"member": "cell 8, site 125, O 159 (InGa2)", "r²SCAN, whole hole": 0.16, "r²SCAN, half a hole": 0.19, "LAK, whole hole": 0.14}, {"r²SCAN, whole hole": -0.58, "r²SCAN, half a hole": -0.59, "LAK, whole hole": -0.58}, {"member": "cell 8, site 81, O 127 (In2Ga)", "note": "Its form leaves a lasting rearrangement of the film. Its form relaxes to another structure in HSE06.", "r²SCAN, whole hole": -0.16, "r²SCAN, half a hole": -0.36, "LAK, whole hole": -0.18}]}, {"quantity": "the edge of the most changed O within 4 Å at charge 0, in eV", "methods_and_checks": ["Plane-wave PAW DFT in VASP 6.6.1, with the potentials In_d, Ga_d_GW, Zn, O and H, at 450 eV, in a periodic amorphous cell of about 72 metal atoms, made self-consistent at the one k-point (¼, ¼, ¼). Each run begins with a rough one in PBEsol, which in a charged cell gives a BRMIX warning, as it starts from neutral atoms. Every run is a single point at a structure that r²SCAN relaxed in our DFT code, in a cell that a learned potential had quenched. A defect's structure is a minimum from a search about one site. It needn't be the lowest there, nor its charge the stable one. Its O are matched to the perfect film's by the least movement, which also names any vacant site, and a distance from the defect is from the nearest of that site and its H. The O K edge is the absorption of X-rays by one O's 1s electron, in the dipole approximation, as the mean of three polarisations. The cell is made self-consistent, without spin, with a whole 1s electron or half of one taken from that O and from the cell, in the meta-GGA r²SCAN or LAK. With that density held, the empty levels are found at four special k-points. A line's energy is its level, plus the cost in total energy of the whole hole in the same functional, plus one constant for each method, which puts crystalline ZnO's highest peak at 537.6 eV, the median of seven published spectra, which span 1.1 eV. Lines are Gaussians, 1 eV wide at half height, and there are no vibrations or excitations of a second electron. Everything is for 528 to 548 eV. The edge is where the cross-section first reaches 0.25 Mb, the mean energy is weighted by it, and a peak is a maximum that stands out by 3% of the highest. An initial-state shift is the depth of r²SCAN's 1s level with no hole, less the mean in the perfect cell. For that, the levels of the half of the atoms that lie furthest from the defect are aligned with the perfect cell's. The O is the hydroxyl's, or at a vacancy the one within 4 Å whose level the vacancy changes most, up or down. It's compared with the O at the same site of the perfect film. A film's spectrum would be the mean over all its O. In, Ga and Zn count as bonded to O within 2.65, 2.35 and 2.5 Å, and to H within 2.45, 2.2 and 2.25, and H to O within 1.3. At three sites in r²SCAN with a whole hole, a 3×3×3 mesh in place of the four k-points changed the cross-section by 1% on average, and moved the edge and peaks by at most 0.1 eV, though a faint peak can come or go. No larger cell was tried, and no second code has repeated a spectrum. Six measured peaks of crystalline β-Ga₂O₃, In₂O₃ and Mg(OH)₂ were compared with our nearest ones. On the scale that we had fixed beforehand, from the highest peaks of ZnO and MgO, r²SCAN's with a whole hole were 1.0 eV off on average, or 30% of the peaks' spacing, which misses our bar of 15%. That matched different peaks of MgO, so after seeing the spectra we set the scale here on ZnO alone. On it the miss is 0.5 eV (15%) with a whole hole in either functional, which is no fresh test. Half a hole does as well on the oxides, but gives no separate first peak in the hydroxide. The heights weren't checked, and we found no measured spectrum of a film like these or of a defect."], "members": [{"member": "cell 1, site 118, O 83 (InZn3)", "r²SCAN, whole hole": 532.09, "r²SCAN, half a hole": 531.89, "LAK, whole hole": 531.96}, {"member": "cell 1, site 158, O 84 (InGaZn2)", "r²SCAN, whole hole": 531.89, "LAK, whole hole": 531.81}, {"member": "cell 1, site 88, O 123 (In3)", "r²SCAN, whole hole": 531.26, "r²SCAN, half a hole": 531.04, "LAK, whole hole": 531.2}, {"note": "Its form leaves a lasting rearrangement of the film."}, {"r²SCAN, whole hole": 531.48, "r²SCAN, half a hole": 531.37, "LAK, whole hole": 531.37}, {"member": "cell 2, site 153, O 129 (In2Zn2)", "note": "Its form leaves a lasting rearrangement of the film. Its form relaxes to another structure in HSE06.", "r²SCAN, whole hole": 531.26, "r²SCAN, half a hole": 531.01, "LAK, whole hole": 531.15}, {"note": "Its form relaxes to another structure in HSE06."}, {"r²SCAN, whole hole": 530.94, "r²SCAN, half a hole": 530.65, "LAK, whole hole": 530.87}, {"member": "cell 3, site 167, O 139 (In3Ga)", "r²SCAN, whole hole": 532.04, "r²SCAN, half a hole": 531.86, "LAK, whole hole": 532.03}, {"member": "cell 3, site 91, O 83 (InGaZn)", "r²SCAN, half a hole": 530.75, "LAK, whole hole": 531.0}, {"r²SCAN, whole hole": 532.04}, {"note": "Its form relaxes to another structure in HSE06.", "r²SCAN, whole hole": 532.23, "r²SCAN, half a hole": 532.1, "LAK, whole hole": 532.17}, {"member": "cell 4, site 79, O 81 (GaZn3)", "r²SCAN, whole hole": 532.23, "LAK, whole hole": 532.08}, {"member": "cell 5, site 112, O 163 (In2Zn2)", "note": "Its form leaves a lasting rearrangement of the film.", "r²SCAN, whole hole": 531.38, "r²SCAN, half a hole": 530.99, "LAK, whole hole": 531.34}, {"note": "Its form leaves a lasting rearrangement of the film.", "r²SCAN, whole hole": 532.7, "r²SCAN, half a hole": 532.59, "LAK, whole hole": 532.67}, {"r²SCAN, whole hole": 532.16, "r²SCAN, half a hole": 532.02, "LAK, whole hole": 532.16}, {"member": "cell 5, site 145, O 147 (In3Zn)", "r²SCAN, whole hole": 531.26, "r²SCAN, half a hole": 530.98, "LAK, whole hole": 531.17}, {"member": "cell 6, site 118, O 106 (In3)", "note": "Its form leaves a lasting rearrangement of the film.", "r²SCAN, whole hole": 531.06, "r²SCAN, half a hole": 530.9, "LAK, whole hole": 530.98}, {"note": "Its form leaves a lasting rearrangement of the film.", "r²SCAN, whole hole": 531.95, "r²SCAN, half a hole": 531.86, "LAK, whole hole": 531.79}, {"member": "cell 6, site 80, O 87 (In2Zn2)"}, {"note": "Its form leaves a lasting rearrangement of the film. Its form relaxes to another structure in HSE06."}, {"member": "cell 7, site 145, O 89 (In2Ga)", "note": "Its form leaves a lasting rearrangement of the film.", "r²SCAN, whole hole": 531.32, "r²SCAN, half a hole": 531.25, "LAK, whole hole": 531.23}, {"member": "cell 7, site 154, O 93 (InZn3)", "note": "Its form is shallow in r²SCAN, and may ionise in a larger cell.", "r²SCAN, half a hole": 531.4, "LAK, whole hole": 531.63}, {"note": "Its form relaxes to another structure in HSE06."}, {"r²SCAN, whole hole": 531.84, "r²SCAN, half a hole": 531.6, "LAK, whole hole": 531.76}, {"member": "cell 8, site 81, O 81 (In3)", "r²SCAN, whole hole": 530.55, "r²SCAN, half a hole": 530.24, "LAK, whole hole": 530.49}]}, {"quantity": "the mean energy of the most changed O within 4 Å at charge 0, in eV", "methods_and_checks": ["Plane-wave PAW DFT in VASP 6.6.1, with the potentials In_d, Ga_d_GW, Zn, O and H, at 450 eV, in a periodic amorphous cell of about 72 metal atoms, made self-consistent at the one k-point (¼, ¼, ¼). Each run begins with a rough one in PBEsol, which in a charged cell gives a BRMIX warning, as it starts from neutral atoms. Every run is a single point at a structure that r²SCAN relaxed in our DFT code, in a cell that a learned potential had quenched. A defect's structure is a minimum from a search about one site. It needn't be the lowest there, nor its charge the stable one. Its O are matched to the perfect film's by the least movement, which also names any vacant site, and a distance from the defect is from the nearest of that site and its H. The O K edge is the absorption of X-rays by one O's 1s electron, in the dipole approximation, as the mean of three polarisations. The cell is made self-consistent, without spin, with a whole 1s electron or half of one taken from that O and from the cell, in the meta-GGA r²SCAN or LAK. With that density held, the empty levels are found at four special k-points. A line's energy is its level, plus the cost in total energy of the whole hole in the same functional, plus one constant for each method, which puts crystalline ZnO's highest peak at 537.6 eV, the median of seven published spectra, which span 1.1 eV. Lines are Gaussians, 1 eV wide at half height, and there are no vibrations or excitations of a second electron. Everything is for 528 to 548 eV. The edge is where the cross-section first reaches 0.25 Mb, the mean energy is weighted by it, and a peak is a maximum that stands out by 3% of the highest. An initial-state shift is the depth of r²SCAN's 1s level with no hole, less the mean in the perfect cell. For that, the levels of the half of the atoms that lie furthest from the defect are aligned with the perfect cell's. The O is the hydroxyl's, or at a vacancy the one within 4 Å whose level the vacancy changes most, up or down. It's compared with the O at the same site of the perfect film. A film's spectrum would be the mean over all its O. In, Ga and Zn count as bonded to O within 2.65, 2.35 and 2.5 Å, and to H within 2.45, 2.2 and 2.25, and H to O within 1.3. At three sites in r²SCAN with a whole hole, a 3×3×3 mesh in place of the four k-points changed the cross-section by 1% on average, and moved the edge and peaks by at most 0.1 eV, though a faint peak can come or go. No larger cell was tried, and no second code has repeated a spectrum. Six measured peaks of crystalline β-Ga₂O₃, In₂O₃ and Mg(OH)₂ were compared with our nearest ones. On the scale that we had fixed beforehand, from the highest peaks of ZnO and MgO, r²SCAN's with a whole hole were 1.0 eV off on average, or 30% of the peaks' spacing, which misses our bar of 15%. That matched different peaks of MgO, so after seeing the spectra we set the scale here on ZnO alone. On it the miss is 0.5 eV (15%) with a whole hole in either functional, which is no fresh test. Half a hole does as well on the oxides, but gives no separate first peak in the hydroxide. The heights weren't checked, and we found no measured spectrum of a film like these or of a defect."], "members": [{"member": "cell 1, site 118, O 83 (InZn3)", "r²SCAN, half a hole": 538.52, "LAK, whole hole": 538.32}, {"member": "cell 1, site 158, O 84 (InGaZn2)", "r²SCAN, whole hole": 538.19, "r²SCAN, half a hole": 538.47, "LAK, whole hole": 538.13}, {"member": "cell 1, site 88, O 123 (In3)", "r²SCAN, whole hole": 538.66, "r²SCAN, half a hole": 538.79}, {"r²SCAN, whole hole": 538.74, "r²SCAN, half a hole": 538.94}, {"note": "Its form leaves a lasting rearrangement of the film.", "r²SCAN, whole hole": 538.67, "r²SCAN, half a hole": 538.92}, {"r²SCAN, whole hole": 538.38, "LAK, whole hole": 538.35}, {"member": "cell 2, site 153, O 129 (In2Zn2)", "note": "Its form leaves a lasting rearrangement of the film. Its form relaxes to another structure in HSE06.", "r²SCAN, whole hole": 538.45}, {"note": "Its form relaxes to another structure in HSE06.", "LAK, whole hole": 538.41}, {"r²SCAN, whole hole": 538.85, "r²SCAN, half a hole": 538.94, "LAK, whole hole": 538.85}, {"member": "cell 3, site 167, O 139 (In3Ga)", "r²SCAN, whole hole": 538.17, "r²SCAN, half a hole": 538.37, "LAK, whole hole": 538.15}, {"member": "cell 3, site 91, O 83 (InGaZn)", "r²SCAN, whole hole": 538.45, "LAK, whole hole": 538.41}, {"r²SCAN, whole hole": 538.74, "r²SCAN, half a hole": 539.08}, {"note": "Its form relaxes to another structure in HSE06.", "r²SCAN, half a hole": 538.77, "LAK, whole hole": 538.47}, {"member": "cell 4, site 79, O 81 (GaZn3)", "r²SCAN, whole hole": 538.45, "r²SCAN, half a hole": 538.79}, {"member": "cell 5, site 112, O 163 (In2Zn2)", "note": "Its form leaves a lasting rearrangement of the film.", "r²SCAN, whole hole": 538.33, "r²SCAN, half a hole": 538.4, "LAK, whole hole": 538.28}, {"note": "Its form leaves a lasting rearrangement of the film.", "r²SCAN, whole hole": 538.27, "r²SCAN, half a hole": 538.52, "LAK, whole hole": 538.23}, {"r²SCAN, whole hole": 538.31, "r²SCAN, half a hole": 538.51, "LAK, whole hole": 538.3}, {"member": "cell 5, site 145, O 147 (In3Zn)", "r²SCAN, whole hole": 538.08, "r²SCAN, half a hole": 538.15, "LAK, whole hole": 538.06}, {"r²SCAN, whole hole": 538.36, "r²SCAN, half a hole": 538.6, "LAK, whole hole": 538.32}, {"member": "cell 6, site 118, O 106 (In3)", "note": "Its form leaves a lasting rearrangement of the film.", "r²SCAN, whole hole": 538.47}, {"note": "Its form leaves a lasting rearrangement of the film.", "r²SCAN, half a hole": 538.89}, {"member": "cell 6, site 80, O 87 (In2Zn2)", "r²SCAN, whole hole": 538.23, "r²SCAN, half a hole": 538.38, "LAK, whole hole": 538.22}, {"note": "Its form leaves a lasting rearrangement of the film. Its form relaxes to another structure in HSE06.", "r²SCAN, whole hole": 538.86, "r²SCAN, half a hole": 539.34, "LAK, whole hole": 538.81}, {"member": "cell 7, site 145, O 89 (In2Ga)", "note": "Its form leaves a lasting rearrangement of the film.", "r²SCAN, whole hole": 538.51, "r²SCAN, half a hole": 538.56, "LAK, whole hole": 538.45}, {"member": "cell 7, site 154, O 93 (InZn3)", "note": "Its form is shallow in r²SCAN, and may ionise in a larger cell.", "r²SCAN, whole hole": 538.98, "r²SCAN, half a hole": 539.2, "LAK, whole hole": 538.93}, {"note": "Its form relaxes to another structure in HSE06.", "r²SCAN, whole hole": 538.31, "LAK, whole hole": 538.27}, {"r²SCAN, half a hole": 538.79}, {"r²SCAN, whole hole": 538.66, "r²SCAN, half a hole": 538.86}, {"r²SCAN, half a hole": 538.45, "LAK, whole hole": 538.36}, {"member": "cell 8, site 81, O 81 (In3)", "r²SCAN, whole hole": 537.9, "r²SCAN, half a hole": 537.86, "LAK, whole hole": 537.86}]}, {"quantity": "the change from the perfect film in the edge of the most changed O within 4 Å at charge 0, in eV", "methods_and_checks": ["Plane-wave PAW DFT in VASP 6.6.1, with the potentials In_d, Ga_d_GW, Zn, O and H, at 450 eV, in a periodic amorphous cell of about 72 metal atoms, made self-consistent at the one k-point (¼, ¼, ¼). Each run begins with a rough one in PBEsol, which in a charged cell gives a BRMIX warning, as it starts from neutral atoms. Every run is a single point at a structure that r²SCAN relaxed in our DFT code, in a cell that a learned potential had quenched. A defect's structure is a minimum from a search about one site. It needn't be the lowest there, nor its charge the stable one. Its O are matched to the perfect film's by the least movement, which also names any vacant site, and a distance from the defect is from the nearest of that site and its H. The O K edge is the absorption of X-rays by one O's 1s electron, in the dipole approximation, as the mean of three polarisations. The cell is made self-consistent, without spin, with a whole 1s electron or half of one taken from that O and from the cell, in the meta-GGA r²SCAN or LAK. With that density held, the empty levels are found at four special k-points. A line's energy is its level, plus the cost in total energy of the whole hole in the same functional, plus one constant for each method, which puts crystalline ZnO's highest peak at 537.6 eV, the median of seven published spectra, which span 1.1 eV. Lines are Gaussians, 1 eV wide at half height, and there are no vibrations or excitations of a second electron. Everything is for 528 to 548 eV. The edge is where the cross-section first reaches 0.25 Mb, the mean energy is weighted by it, and a peak is a maximum that stands out by 3% of the highest. An initial-state shift is the depth of r²SCAN's 1s level with no hole, less the mean in the perfect cell. For that, the levels of the half of the atoms that lie furthest from the defect are aligned with the perfect cell's. The O is the hydroxyl's, or at a vacancy the one within 4 Å whose level the vacancy changes most, up or down. It's compared with the O at the same site of the perfect film. A film's spectrum would be the mean over all its O. In, Ga and Zn count as bonded to O within 2.65, 2.35 and 2.5 Å, and to H within 2.45, 2.2 and 2.25, and H to O within 1.3. At three sites in r²SCAN with a whole hole, a 3×3×3 mesh in place of the four k-points changed the cross-section by 1% on average, and moved the edge and peaks by at most 0.1 eV, though a faint peak can come or go. No larger cell was tried, and no second code has repeated a spectrum. Six measured peaks of crystalline β-Ga₂O₃, In₂O₃ and Mg(OH)₂ were compared with our nearest ones. On the scale that we had fixed beforehand, from the highest peaks of ZnO and MgO, r²SCAN's with a whole hole were 1.0 eV off on average, or 30% of the peaks' spacing, which misses our bar of 15%. That matched different peaks of MgO, so after seeing the spectra we set the scale here on ZnO alone. On it the miss is 0.5 eV (15%) with a whole hole in either functional, which is no fresh test. Half a hole does as well on the oxides, but gives no separate first peak in the hydroxide. The heights weren't checked, and we found no measured spectrum of a film like these or of a defect."], "members": [{"member": "cell 1, site 118, O 83 (InZn3)", "r²SCAN, whole hole": -0.1, "LAK, whole hole": -0.07}, {"r²SCAN, whole hole": -0.59, "r²SCAN, half a hole": -0.78, "LAK, whole hole": -0.66}, {"member": "cell 1, site 158, O 84 (InGaZn2)", "r²SCAN, whole hole": -0.54, "r²SCAN, half a hole": -0.6, "LAK, whole hole": -0.55}, {"member": "cell 1, site 88, O 123 (In3)", "r²SCAN, whole hole": 0.0, "r²SCAN, half a hole": -0.02, "LAK, whole hole": 0.0}, {"r²SCAN, whole hole": -0.55, "r²SCAN, half a hole": -0.81, "LAK, whole hole": -0.57}, {"note": "Its form leaves a lasting rearrangement of the film.", "r²SCAN, half a hole": -0.3, "LAK, whole hole": -0.29}, {"r²SCAN, whole hole": -0.11, "r²SCAN, half a hole": -0.16, "LAK, whole hole": -0.14}, {"member": "cell 2, site 153, O 129 (In2Zn2)", "note": "Its form leaves a lasting rearrangement of the film. Its form relaxes to another structure in HSE06.", "r²SCAN, half a hole": -0.41}, {"note": "Its form relaxes to another structure in HSE06.", "r²SCAN, whole hole": -0.98, "r²SCAN, half a hole": -0.86, "LAK, whole hole": -1.03}, {"r²SCAN, whole hole": -0.86, "r²SCAN, half a hole": -1.07, "LAK, whole hole": -0.88}, {"member": "cell 3, site 167, O 139 (In3Ga)", "r²SCAN, half a hole": -0.58, "LAK, whole hole": -0.44}, {"member": "cell 3, site 91, O 83 (InGaZn)", "LAK, whole hole": -0.45}, {"r²SCAN, whole hole": -0.26, "r²SCAN, half a hole": -0.81, "LAK, whole hole": -0.27}, {"note": "Its form relaxes to another structure in HSE06.", "r²SCAN, whole hole": -0.2, "r²SCAN, half a hole": -0.21, "LAK, whole hole": -0.2}, {"member": "cell 4, site 79, O 81 (GaZn3)", "r²SCAN, whole hole": -0.18, "r²SCAN, half a hole": -0.3, "LAK, whole hole": -0.2}, {"r²SCAN, half a hole": -0.6}, {"member": "cell 5, site 112, O 163 (In2Zn2)", "note": "Its form leaves a lasting rearrangement of the film.", "r²SCAN, whole hole": -0.05, "r²SCAN, half a hole": -0.32, "LAK, whole hole": -0.05}, {"note": "Its form leaves a lasting rearrangement of the film.", "r²SCAN, whole hole": 0.2, "r²SCAN, half a hole": 0.09}, {"r²SCAN, half a hole": -0.15, "LAK, whole hole": -0.13}, {"member": "cell 5, site 145, O 147 (In3Zn)", "r²SCAN, whole hole": -0.55, "r²SCAN, half a hole": -0.65, "LAK, whole hole": -0.53}, {"r²SCAN, whole hole": -0.05, "r²SCAN, half a hole": -0.24, "LAK, whole hole": -0.05}, {"member": "cell 6, site 118, O 106 (In3)", "note": "Its form leaves a lasting rearrangement of the film.", "r²SCAN, whole hole": -0.96, "r²SCAN, half a hole": -0.97, "LAK, whole hole": -0.96}, {"note": "Its form leaves a lasting rearrangement of the film.", "r²SCAN, whole hole": 0.01, "r²SCAN, half a hole": -0.24, "LAK, whole hole": -0.05}, {"member": "cell 6, site 80, O 87 (In2Zn2)", "r²SCAN, whole hole": -0.3, "r²SCAN, half a hole": -0.52, "LAK, whole hole": -0.32}, {"note": "Its form leaves a lasting rearrangement of the film. Its form relaxes to another structure in HSE06.", "r²SCAN, whole hole": 0.2, "r²SCAN, half a hole": 0.84, "LAK, whole hole": 0.14}, {"member": "cell 7, site 145, O 89 (In2Ga)", "note": "Its form leaves a lasting rearrangement of the film.", "r²SCAN, whole hole": -0.55, "r²SCAN, half a hole": -0.49, "LAK, whole hole": -0.58}, {"member": "cell 7, site 154, O 93 (InZn3)", "note": "Its form is shallow in r²SCAN, and may ionise in a larger cell.", "r²SCAN, half a hole": -0.64, "LAK, whole hole": -0.34}, {"note": "Its form relaxes to another structure in HSE06.", "r²SCAN, whole hole": -0.25, "LAK, whole hole": -0.26}, {"r²SCAN, whole hole": -0.84, "r²SCAN, half a hole": -0.98, "LAK, whole hole": -0.89}, {"r²SCAN, half a hole": -0.08, "LAK, whole hole": 0.06}, {"r²SCAN, whole hole": -0.14, "r²SCAN, half a hole": -0.08, "LAK, whole hole": -0.13}, {"member": "cell 8, site 81, O 81 (In3)", "r²SCAN, whole hole": -0.4, "r²SCAN, half a hole": -0.52}]}, {"quantity": "the change from the perfect film in the mean energy of the most changed O within 4 Å at charge 0, in eV", "methods_and_checks": ["Plane-wave PAW DFT in VASP 6.6.1, with the potentials In_d, Ga_d_GW, Zn, O and H, at 450 eV, in a periodic amorphous cell of about 72 metal atoms, made self-consistent at the one k-point (¼, ¼, ¼). Each run begins with a rough one in PBEsol, which in a charged cell gives a BRMIX warning, as it starts from neutral atoms. Every run is a single point at a structure that r²SCAN relaxed in our DFT code, in a cell that a learned potential had quenched. A defect's structure is a minimum from a search about one site. It needn't be the lowest there, nor its charge the stable one. Its O are matched to the perfect film's by the least movement, which also names any vacant site, and a distance from the defect is from the nearest of that site and its H. The O K edge is the absorption of X-rays by one O's 1s electron, in the dipole approximation, as the mean of three polarisations. The cell is made self-consistent, without spin, with a whole 1s electron or half of one taken from that O and from the cell, in the meta-GGA r²SCAN or LAK. With that density held, the empty levels are found at four special k-points. A line's energy is its level, plus the cost in total energy of the whole hole in the same functional, plus one constant for each method, which puts crystalline ZnO's highest peak at 537.6 eV, the median of seven published spectra, which span 1.1 eV. Lines are Gaussians, 1 eV wide at half height, and there are no vibrations or excitations of a second electron. Everything is for 528 to 548 eV. The edge is where the cross-section first reaches 0.25 Mb, the mean energy is weighted by it, and a peak is a maximum that stands out by 3% of the highest. An initial-state shift is the depth of r²SCAN's 1s level with no hole, less the mean in the perfect cell. For that, the levels of the half of the atoms that lie furthest from the defect are aligned with the perfect cell's. The O is the hydroxyl's, or at a vacancy the one within 4 Å whose level the vacancy changes most, up or down. It's compared with the O at the same site of the perfect film. A film's spectrum would be the mean over all its O. In, Ga and Zn count as bonded to O within 2.65, 2.35 and 2.5 Å, and to H within 2.45, 2.2 and 2.25, and H to O within 1.3. At three sites in r²SCAN with a whole hole, a 3×3×3 mesh in place of the four k-points changed the cross-section by 1% on average, and moved the edge and peaks by at most 0.1 eV, though a faint peak can come or go. No larger cell was tried, and no second code has repeated a spectrum. Six measured peaks of crystalline β-Ga₂O₃, In₂O₃ and Mg(OH)₂ were compared with our nearest ones. On the scale that we had fixed beforehand, from the highest peaks of ZnO and MgO, r²SCAN's with a whole hole were 1.0 eV off on average, or 30% of the peaks' spacing, which misses our bar of 15%. That matched different peaks of MgO, so after seeing the spectra we set the scale here on ZnO alone. On it the miss is 0.5 eV (15%) with a whole hole in either functional, which is no fresh test. Half a hole does as well on the oxides, but gives no separate first peak in the hydroxide. The heights weren't checked, and we found no measured spectrum of a film like these or of a defect."], "members": [{"member": "cell 1, site 118, O 83 (InZn3)", "r²SCAN, whole hole": -0.05, "r²SCAN, half a hole": -0.15, "LAK, whole hole": -0.05}, {"r²SCAN, whole hole": -0.41, "r²SCAN, half a hole": -0.58}, {"member": "cell 1, site 158, O 84 (InGaZn2)", "r²SCAN, whole hole": -0.26, "r²SCAN, half a hole": -0.35, "LAK, whole hole": -0.27}, {"member": "cell 1, site 88, O 123 (In3)", "r²SCAN, whole hole": 0.1, "r²SCAN, half a hole": 0.05, "LAK, whole hole": 0.1}, {"r²SCAN, whole hole": 0.26, "r²SCAN, half a hole": 0.16, "LAK, whole hole": 0.27}, {"note": "Its form leaves a lasting rearrangement of the film.", "LAK, whole hole": 0.14}, {"r²SCAN, whole hole": -0.1, "r²SCAN, half a hole": -0.15, "LAK, whole hole": -0.07}, {"member": "cell 2, site 153, O 129 (In2Zn2)", "note": "Its form leaves a lasting rearrangement of the film. Its form relaxes to another structure in HSE06.", "r²SCAN, whole hole": -0.29, "LAK, whole hole": -0.27}, {"note": "Its form relaxes to another structure in HSE06.", "r²SCAN, whole hole": -0.15, "r²SCAN, half a hole": -0.27, "LAK, whole hole": -0.17}, {"r²SCAN, whole hole": 0.03, "r²SCAN, half a hole": -0.16, "LAK, whole hole": 0.03}, {"member": "cell 3, site 167, O 139 (In3Ga)", "r²SCAN, whole hole": -0.05, "r²SCAN, half a hole": -0.18, "LAK, whole hole": -0.07}, {"member": "cell 3, site 91, O 83 (InGaZn)", "r²SCAN, whole hole": -0.21, "LAK, whole hole": -0.19}, {"r²SCAN, half a hole": 0.03, "LAK, whole hole": 0.11}, {"note": "Its form relaxes to another structure in HSE06.", "r²SCAN, whole hole": -0.01, "r²SCAN, half a hole": -0.04, "LAK, whole hole": 0.0}, {"member": "cell 4, site 79, O 81 (GaZn3)", "r²SCAN, whole hole": 0.06, "r²SCAN, half a hole": -0.01, "LAK, whole hole": 0.07}, {"r²SCAN, whole hole": 0.06, "r²SCAN, half a hole": -0.06, "LAK, whole hole": 0.07}, {"member": "cell 5, site 112, O 163 (In2Zn2)", "note": "Its form leaves a lasting rearrangement of the film.", "r²SCAN, half a hole": 0.2, "LAK, whole hole": 0.29}, {"note": "Its form leaves a lasting rearrangement of the film.", "r²SCAN, whole hole": -0.4, "r²SCAN, half a hole": -0.48, "LAK, whole hole": -0.38}, {"r²SCAN, half a hole": -0.32}, {"member": "cell 5, site 145, O 147 (In3Zn)", "r²SCAN, whole hole": -0.24, "r²SCAN, half a hole": -0.32}, {"r²SCAN, whole hole": -0.29, "r²SCAN, half a hole": -0.39, "LAK, whole hole": -0.3}, {"member": "cell 6, site 118, O 106 (In3)", "note": "Its form leaves a lasting rearrangement of the film.", "r²SCAN, whole hole": 0.0, "r²SCAN, half a hole": -0.13, "LAK, whole hole": -0.02}, {"note": "Its form leaves a lasting rearrangement of the film.", "r²SCAN, whole hole": 0.06, "r²SCAN, half a hole": 0.05, "LAK, whole hole": 0.07}, {"member": "cell 6, site 80, O 87 (In2Zn2)", "r²SCAN, whole hole": -0.01, "r²SCAN, half a hole": -0.13, "LAK, whole hole": -0.01}, {"note": "Its form leaves a lasting rearrangement of the film. Its form relaxes to another structure in HSE06.", "r²SCAN, whole hole": 0.26, "r²SCAN, half a hole": 0.32}, {"member": "cell 7, site 145, O 89 (In2Ga)", "note": "Its form leaves a lasting rearrangement of the film.", "r²SCAN, whole hole": 0.14, "r²SCAN, half a hole": -0.03, "LAK, whole hole": 0.15}, {"member": "cell 7, site 154, O 93 (InZn3)", "note": "Its form is shallow in r²SCAN, and may ionise in a larger cell.", "r²SCAN, whole hole": 0.1, "r²SCAN, half a hole": -0.01, "LAK, whole hole": 0.11}, {"note": "Its form relaxes to another structure in HSE06.", "r²SCAN, half a hole": -0.25}, {"r²SCAN, whole hole": -0.07, "r²SCAN, half a hole": -0.18, "LAK, whole hole": -0.05}, {"r²SCAN, whole hole": 0.04, "r²SCAN, half a hole": -0.06, "LAK, whole hole": 0.02}, {"r²SCAN, whole hole": 0.13, "r²SCAN, half a hole": 0.1, "LAK, whole hole": 0.11}, {"member": "cell 8, site 81, O 81 (In3)", "r²SCAN, whole hole": -0.38, "LAK, whole hole": -0.39}]}]}